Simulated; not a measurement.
{"material": "amorphous SiO₂/largely crystalline HfO₂ with an oxide layer of 50% Nb and 50% W", "family": "dipole layers between amorphous silica and largely crystalline hafnia", "design": {"dopant": "W", "codopant": "Nb", "share": 50}, "added_cations_1e14_per_cm2": {"Nb": 3.63, "W": 3.63}, "method": "Learned potentials made this structure. NEP89 quenched the two films, and PET-MAD relaxed them, and then, with every mass set to 25 u, melted the middle of the stack at 5000 K, held it at 3200 K for 4.5 ps, cooled it to 1400 K in 9 ps and then to 100 K, and relaxed it. r²SCAN at 500 eV (PAW, Γ point, dipole correction) then relaxed it for up to 12 steps, towards 0.12 eV/Å. Atoms tagged 0 stayed where the potentials put them, and those tagged 2 moved as one body. The undoped stacks' and crystalline oxides' values were calculated beforehand in the DFT code, with the same PAW files. A threshold shift is the vacuum step of a blank, which is the same stack with a layer of HfO₂, less this stack's.", "check_against_measurements": "This method missed its check: for six elements, differences between mean shifts were 0.32 V off, where 0.25 was allowed and predicting no change gives 0.44. That supports a large change's direction, and not its size. The other quantities are unchecked. No measured shift was compared for Nb. No measured shift was compared for W.", "limits": "There is no silicon channel, gate metal or fixed charge, and the layer was put at the interface by hand. The potentials have no explicit long-range electrostatics. PET-MAD's energies favour large dipoles more than r²SCAN's do, so it probably exaggerates differences between layers. The slab's free faces can set its gap. The melt's height is fixed by an assumed volume for each oxide, which the added thickness mostly repeats.", "note": "This is one small glass. Its step scatters from glass to glass by 0.6 to 1.2 V, depending on the layer, so only the mean of many is a prediction. A state's shares are as the DFT code divides it among the atoms, and another division would give other shares.", "zero_of_the_shifts": "The blank only adds HfO₂ to HfO₂, which should shift nothing, yet its vacuum step lies 0.26 ± 0.05 V from that of the stack with no layer, for an unknown cause. So the zero of these shifts is unsure by about that much, and those from the blank were mostly more negative than the measured ones. This layer's mean shift is negative from the blank and positive from the stack with no layer, so the calculation doesn't show which way it moves a threshold.", "threshold_shift_of_all_cells_V": {"mean": -0.251, "standard_error": 0.067, "cells": 125, "mean_from_the_stack_with_no_layer": 0.015}, "r2SCAN": {"vacuum_step_hafnia_less_silica_eV": -1.086, "slab_gap_eV": 2.907, "highest_filled_state_shares": {"O": 0.95, "Si": 0.0, "Hf": 0.05, "Nb": 0.0, "W": 0.0}, "lowest_empty_state_shares": {"O": 0.38, "Si": 0.0, "Hf": 0.03, "Nb": 0.07, "W": 0.52}, "threshold_shift_V": -0.337, "largest_force_left_eV_per_angstrom": 0.09, "dopants": {"Nb": {"effective_coordination_number": 4.25, "oxygen_bond_angstrom": 1.882, "share_of_its_oxygens_on_Si": 0.12, "share_of_its_oxygens_on_Hf": 0.38}, "W": {"effective_coordination_number": 4.35, "oxygen_bond_angstrom": 1.829, "share_of_its_oxygens_on_Si": 0.06, "share_of_its_oxygens_on_Hf": 0.25}}, "Si_O_Si_bridges": 45, "oxygens_on_one_Si": 6, "O_O_bonds": 0}, "structure_from_the_learned_potentials": {"cell_angstrom": [10.5, 10.5, 30.0], "elements": "O O Si O O O O O O Si Si O Si Si Si O O O Si O O O Si O O O Si Si O O Si O O O Si O Si O O Si O O O O O Si O Si O Si Si O O Si Si Si O O O O O Si O O O O Si Si O O O O Hf Hf O Hf O O Hf O Hf O O Hf Hf O Hf O Hf O O O O O O Hf O O O O O Hf O Hf O O Hf Hf O O Hf O O O O O O O O O Hf O O O O Hf O O Hf Hf Hf O O Hf O Hf Hf O O O O O Hf O Nb O Nb O O O O O W W O O O O W O O O O O O Nb W O O O O Nb O O", "tags": "100001000111110101000100000111101001000111011101100111001001000100101010111212121111222121222211111122111121212122212122121122121111222222221122111111111111111111111111111111", "positions_angstrom": [[5.291, 4.529, 10.009], [2.27, 1.735, 8.243], [4.449, 5.534, 6.045], [8.019, 7.15, 5.052], [8.524, 3.012, 6.277], [0.272, 5.25, 10.347], [5.318, 6.712, 5.304], [0.569, 9.319, 8.492], [6.514, 10.289, 7.543], [2.021, 1.632, 9.853], [2.492, 9.294, 10.145], [5.694, 8.758, 9.454], [9.077, 2.084, 12.4], [0.95, 0.194, 13.414], [6.81, 8.898, 8.36], [7.717, 1.181, 12.225], [5.598, 1.404, 5.68], [8.331, 9.034, 8.989], [6.651, 0.181, 5.944], [6.735, 7.722, 7.25], [9.37, 0.597, 7.696], [8.757, 5.711, 18.933], [8.494, 4.187, 7.389], [1.124, 5.967, 8.168], [9.398, 8.479, 6.743], [2.342, 7.92, 7.021], [1.857, 1.486, 6.655], [10.172, 3.734, 9.983], [3.243, 2.068, 10.851], [1.848, 5.694, 12.931], [6.37, 0.375, 12.66], [7.057, 4.287, 8.09], [4.298, 5.03, 12.41], [2.818, 5.676, 5.951], [5.484, 4.293, 8.434], [0.561, 0.404, 15.033], [4.62, 2.615, 6.177], [8.17, 0.663, 5.508], [8.886, 5.684, 6.973], [5.223, 8.575, 10.971], [0.981, 9.108, 13.066], [5.168, 6.979, 11.127], [1.88, 10.378, 6.423], [3.726, 9.17, 11.169], [9.176, 3.15, 11.154], [1.51, 6.184, 9.749], [4.791, 5.529, 7.64], [3.092, 4.758, 13.424], [5.035, 1.304, 12.518], [1.972, 9.331, 7.656], [1.638, 6.504, 6.701], [9.13, 2.862, 13.855], [0.887, 2.707, 10.123], [4.422, 5.562, 10.904], [9.27, 1.555, 6.373], [6.573, 7.714, 5.63], [1.71, 7.804, 10.156], [0.367, 1.914, 6.096], [4.869, 4.063, 5.445], [6.235, 1.441, 17.596], [4.868, 2.918, 7.779], [9.285, 6.987, 6.091], [3.149, 9.836, 8.648], [6.804, 3.894, 12.848], [9.59, 3.572, 8.417], [6.321, 9.27, 5.158], [3.488, 1.764, 12.431], [9.541, 9.507, 7.999], [1.623, 0.141, 10.456], [3.066, 2.214, 5.858], [2.962, 5.599, 10.168], [0.346, 6.641, 5.7], [5.022, 4.593, 20.804], [8.391, 4.85, 20.736], [10.292, 0.599, 21.286], [3.102, 0.715, 23.41], [6.536, 0.543, 21.327], [8.352, 9.807, 22.932], [4.706, 9.404, 20.912], [6.601, 7.402, 24.945], [1.385, 10.491, 17.07], [1.381, 0.17, 19.216], [6.621, 5.723, 21.353], [6.41, 1.622, 19.649], [10.102, 5.963, 23.422], [3.098, 4.589, 24.895], [8.355, 3.298, 24.518], [2.743, 1.456, 17.408], [4.853, 8.55, 24.516], [5.675, 7.192, 16.523], [1.353, 7.079, 23.129], [4.85, 1.834, 23.125], [4.852, 7.081, 23.127], [3.1, 9.839, 24.878], [6.471, 8.497, 21.002], [8.158, 9.515, 20.77], [1.258, 3.01, 15.62], [4.573, 2.759, 20.03], [10.157, 5.741, 21.35], [1.945, 7.438, 15.418], [10.1, 7.401, 24.944], [3.102, 5.962, 23.422], [6.95, 3.449, 20.25], [3.124, 1.486, 19.46], [8.321, 0.753, 19.509], [7.827, 10.039, 16.373], [6.601, 5.965, 23.419], [1.249, 9.425, 20.878], [10.106, 2.148, 24.938], [7.42, 2.064, 15.382], [8.352, 8.553, 24.517], [4.256, 7.899, 14.187], [8.357, 4.557, 22.939], [1.356, 1.833, 23.12], [1.347, 9.805, 22.931], [5.53, 4.024, 15.311], [6.604, 9.845, 24.888], [1.433, 5.854, 19.08], [4.857, 9.806, 22.932], [10.107, 4.591, 24.896], [1.248, 4.633, 20.715], [3.102, 2.145, 24.945], [9.774, 3.407, 20.316], [6.463, 10.46, 14.212], [4.847, 4.555, 22.939], [4.851, 3.298, 24.52], [7.404, 8.716, 18.724], [6.602, 4.592, 24.89], [10.204, 1.626, 19.578], [3.226, 3.035, 15.804], [10.019, 2.25, 15.686], [3.118, 5.258, 21.248], [8.35, 7.082, 23.127], [10.104, 0.714, 23.412], [6.602, 2.151, 24.941], [1.352, 8.549, 24.516], [6.602, 0.716, 23.413], [3.104, 7.399, 24.948], [10.101, 9.843, 24.887], [8.353, 1.833, 23.125], [4.607, 1.503, 15.399], [6.818, 4.858, 17.438], [1.355, 3.298, 24.518], [1.352, 4.554, 22.936], [5.064, 5.381, 17.388], [9.929, 6.935, 14.036], [8.744, 5.321, 17.134], [2.969, 9.648, 16.017], [3.041, 0.478, 21.289], [3.105, 3.071, 13.396], [5.403, 9.484, 16.462], [0.087, 5.863, 16.657], [6.14, 0.775, 15.916], [7.123, 3.787, 14.52], [3.205, 4.934, 15.013], [4.968, 5.752, 19.156], [10.352, 1.05, 12.557], [6.219, 9.463, 11.87], [7.147, 8.518, 17.022], [9.946, 8.612, 20.621], [9.236, 3.544, 17.003], [8.336, 7.298, 16.571], [2.463, 0.705, 13.109], [2.981, 8.418, 20.666], [3.841, 3.96, 17.441], [1.057, 7.293, 13.741], [3.948, 8.156, 15.842], [1.637, 2.798, 19.897], [0.972, 8.554, 17.735], [3.42, 6.819, 17.179], [8.083, 5.162, 15.109], [1.434, 6.79, 17.491], [4.792, 0.175, 19.35], [10.29, 1.183, 17.449]]}, "structure_after_r2SCAN": {"cell_angstrom": [10.5, 10.5, 30.0], "elements": "O O Si O O O O O O Si Si O Si Si Si O O O Si O O O Si O O O Si Si O O Si O O O Si O Si O O Si O O O O O Si O Si O Si Si O O Si Si Si O O O O O Si O O O O Si Si O O O O Hf Hf O Hf O O Hf O Hf O O Hf Hf O Hf O Hf O O O O O O Hf O O O O O Hf O Hf O O Hf Hf O O Hf O O O O O O O O O Hf O O O O Hf O O Hf Hf Hf O O Hf O Hf Hf O O O O O Hf O Nb O Nb O O O O O W W O O O O W O O O O O O Nb W O O O O Nb O O", "tags": "100001000111110101000100000111101001000111011101100111001001000100101010111212121111222121222211111122111121212122212122121122121111222222221122111111111111111111111111111111", "positions_angstrom": [[5.278, 4.534, 10.008], [2.27, 1.735, 8.243], [4.449, 5.534, 6.045], [8.019, 7.15, 5.052], [8.524, 3.012, 6.277], [0.258, 5.255, 10.342], [5.318, 6.712, 5.304], [0.569, 9.319, 8.492], [6.514, 10.289, 7.543], [1.994, 1.636, 9.845], [2.474, 9.296, 10.137], [5.68, 8.735, 9.438], [9.003, 2.1, 12.345], [0.857, 0.233, 13.373], [6.81, 8.898, 8.36], [7.63, 1.22, 12.187], [5.598, 1.404, 5.68], [8.328, 9.035, 8.987], [6.651, 0.181, 5.944], [6.735, 7.722, 7.25], [9.37, 0.597, 7.696], [8.582, 5.768, 18.85], [8.494, 4.187, 7.389], [1.124, 5.967, 8.168], [9.398, 8.479, 6.743], [2.342, 7.92, 7.021], [1.857, 1.486, 6.655], [10.157, 3.744, 9.973], [3.204, 2.094, 10.839], [1.78, 5.73, 12.858], [6.296, 0.404, 12.633], [7.057, 4.287, 8.09], [4.241, 5.046, 12.409], [2.818, 5.676, 5.951], [5.484, 4.293, 8.434], [0.438, 0.466, 14.974], [4.62, 2.615, 6.177], [8.17, 0.663, 5.508], [8.886, 5.684, 6.973], [5.201, 8.576, 10.956], [0.899, 9.153, 13.014], [5.156, 6.981, 11.135], [1.88, 10.378, 6.423], [3.703, 9.166, 11.159], [9.128, 3.162, 11.108], [1.499, 6.186, 9.75], [4.791, 5.529, 7.64], [3.006, 4.799, 13.396], [4.964, 1.339, 12.503], [1.972, 9.331, 7.656], [1.638, 6.504, 6.701], [9.043, 2.879, 13.79], [0.86, 2.708, 10.115], [4.406, 5.566, 10.903], [9.27, 1.555, 6.373], [6.573, 7.714, 5.63], [1.688, 7.804, 10.16], [0.367, 1.914, 6.096], [4.869, 4.063, 5.445], [6.132, 1.516, 17.537], [4.868, 2.918, 7.779], [9.285, 6.987, 6.091], [3.149, 9.836, 8.648], [6.802, 4.032, 12.692], [9.59, 3.572, 8.417], [6.321, 9.27, 5.158], [3.418, 1.793, 12.422], [9.541, 9.507, 7.999], [1.605, 0.144, 10.443], [3.066, 2.214, 5.858], [2.956, 5.605, 10.148], [0.346, 6.641, 5.7], [4.847, 4.664, 20.746], [8.214, 4.922, 20.672], [10.135, 0.681, 21.219], [2.924, 0.776, 23.349], [6.351, 0.615, 21.266], [8.174, 9.868, 22.87], [4.54, 9.494, 20.846], [6.423, 7.463, 24.884], [1.233, 10.543, 17.029], [1.222, 0.242, 19.147], [6.446, 5.792, 21.291], [6.237, 1.703, 19.597], [9.924, 6.024, 23.36], [2.92, 4.65, 24.834], [8.177, 3.359, 24.457], [2.574, 1.529, 17.343], [4.675, 8.611, 24.454], [5.539, 7.282, 16.446], [1.175, 7.14, 23.068], [4.672, 1.895, 23.064], [4.674, 7.142, 23.066], [2.922, 9.9, 24.817], [6.299, 8.582, 20.916], [7.987, 9.6, 20.709], [1.113, 3.071, 15.582], [4.393, 2.833, 19.982], [9.982, 5.806, 21.283], [1.834, 7.512, 15.364], [9.922, 7.462, 24.883], [2.924, 6.023, 23.36], [6.763, 3.535, 20.178], [2.952, 1.565, 19.407], [8.151, 0.838, 19.46], [7.709, 10.125, 16.324], [6.423, 6.026, 23.357], [1.08, 9.506, 20.817], [9.928, 2.21, 24.877], [7.28, 2.16, 15.294], [8.174, 8.614, 24.455], [4.133, 8.014, 14.132], [8.179, 4.618, 22.877], [1.178, 1.894, 23.058], [1.169, 9.866, 22.87], [5.432, 4.112, 15.111], [6.426, 9.906, 24.826], [1.277, 5.89, 19.002], [4.679, 9.867, 22.871], [9.929, 4.652, 24.835], [1.07, 4.697, 20.657], [2.924, 2.206, 24.884], [9.588, 3.473, 20.254], [6.369, 10.486, 14.182], [4.669, 4.616, 22.878], [4.673, 3.359, 24.459], [7.265, 8.774, 18.649], [6.424, 4.653, 24.828], [10.037, 1.701, 19.514], [3.081, 3.053, 15.757], [9.878, 2.314, 15.649], [2.941, 5.328, 21.182], [8.172, 7.143, 23.066], [9.926, 0.775, 23.35], [6.424, 2.212, 24.88], [1.174, 8.61, 24.455], [6.424, 0.777, 23.352], [2.926, 7.46, 24.886], [9.923, 9.904, 24.825], [8.175, 1.894, 23.064], [4.49, 1.554, 15.346], [6.68, 4.954, 17.276], [1.177, 3.358, 24.456], [1.174, 4.614, 22.875], [4.924, 5.454, 17.302], [9.865, 6.958, 13.948], [8.623, 5.407, 17.048], [2.84, 9.728, 15.99], [2.862, 0.555, 21.224], [3.014, 3.108, 13.366], [5.279, 9.576, 16.415], [-0.038, 5.957, 16.566], [6.042, 0.862, 15.859], [7.039, 3.883, 14.379], [3.065, 4.978, 14.988], [4.837, 5.796, 19.071], [10.273, 1.064, 12.478], [6.18, 9.493, 11.841], [7.018, 8.593, 16.944], [9.776, 8.694, 20.564], [9.116, 3.625, 16.959], [8.213, 7.384, 16.479], [2.38, 0.745, 13.094], [2.815, 8.51, 20.579], [3.778, 3.971, 17.356], [0.988, 7.335, 13.674], [3.818, 8.242, 15.789], [1.456, 2.872, 19.817], [0.818, 8.607, 17.696], [3.288, 6.879, 17.118], [8.021, 5.226, 15.009], [1.301, 6.856, 17.437], [4.622, 0.266, 19.28], [10.134, 1.235, 17.38]]}, "run_times": ["melt and quench of 2 cells with the learned potential PET-MAD, 64 runs (174 atoms): 2,181 to 5,642 s each on 4 vCPUs (AMD EPYC, Intel Xeon).", "r²SCAN relaxation, 128 runs (174 atoms): 111 to 949 s each on 16 vCPUs (AMD EPYC, Intel Xeon).", "HSE06 single point, 4 runs (174 atoms): 442 to 530 s each on 16 vCPUs (AMD EPYC)."]}